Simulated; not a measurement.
{"property": "core-level binding energies and their shifts (XPS)", "surface": "β-Si₃N₄(0001) with 6.0 NH₂ and 6.0 NH per nm²", "species": "What this step leaves on the surface.", "step": "Co-reactant's ligand exchange, on β-Si₃N₄(0001) with 6.0 NH₂ and 6.0 NH per nm²: first Hf(NEtMe)₄ binds at N–H and loses NEtMe as HNEtMe; and in this step NH₃ replaces the grafted group's NEtMe with NH₂, releasing HNEtMe", "equation": "N–Hf(NEtMe)₃* + NH₃ → N–Hf(NH₂)(NEtMe)₂* + HNEtMe", "notation": "A star marks what is bound to the surface. The atoms before a grafted atom count the surface's hydrogens that its ligands have taken, and it may be bonded to more. NEtMe is ethylmethylamido.", "molecules": ["Hf(NEtMe)₄, tetrakis(ethylmethylamido)hafnium (TEMAH)", "NH₃, ammonia", "HNEtMe, ethylmethylamine"], "structure_from": "r²SCAN+rVV10 in our DFT code relaxed it, after a search with a learned potential. In that functional the step's energy is -0.13 eV, where a negative one is downhill. That doesn't show that the step occurs, and the product may have lower forms.", "series": ["Core levels after a step on several surfaces: first Hf(NEtMe)₄ binds at X–H and loses NEtMe as HNEtMe; and in this step NH₃ replaces the grafted group's NEtMe with NH₂, releasing HNEtMe, changing the surface", "Core levels after a step on β-Si₃N₄(0001) with 6.0 NH₂ and 6.0 NH per nm²: first M(NEtMe)₄ binds at N–H and loses NEtMe as HNEtMe; and in this step NH₃ replaces the grafted group's NEtMe with NH₂, releasing HNEtMe, changing the central atom M", "Core levels after a step on β-Si₃N₄(0001) with 6.0 NH₂ and 6.0 NH per nm²: first HfL₄ binds at N–H and loses L as HL; and in this step NH₃ replaces the grafted group's L with NH₂, releasing HL, changing the ligand L", "Core levels after a step on β-Si₃N₄(0001) with 6.0 NH₂ and 6.0 NH per nm²: first Hf(NEtMe)₄ binds at N–H and loses NEtMe as HNEtMe; and in this step HY replaces the grafted group's NEtMe with Y, releasing HNEtMe, changing the molecule HY", "Core levels after a step on β-Si₃N₄(0001) with 6.0 NH₂ and 6.0 NH per nm²: NH₃ replaces one NEtMe of grafted Hf(NEtMe)₄ after another, changing the number of ligands already replaced"], "slab": "The slab was cut from the bulk crystal, with five atomic planes. Its lowest layers are held at the bulk's places, and their cut bonds are capped with H. Its top was annealed with the learned potential PET-MAD-S 1.6, and r²SCAN+rVV10 then chose among several forms. Here its cell has 45 Si, 72 N, 62 H, Hf and 6 C in all, on 1.50 nm², which makes 0.67 of the added species per nm². The crystal's own narrow channels run straight through the slab, to its held back.", "definition": "A binding energy is the energy that takes one electron out of that atom's core shell, with the other electrons relaxed and the nuclei held, as in the main line of an X-ray photoelectron spectrum (XPS). It counts from the clean face's vacuum level, with the substrate's own lines held where they are on the clean face, as spectra are aligned in practice. A measured spectrum counts from the sample's Fermi level, and so lies several eV lower, so it's the distances between the lines here, the substrate's included, that compare with one. A shift is this line less the other, so that a positive one is a higher binding energy. Its initial-state part is the change in the depth of the shell's Kohn–Sham level without a hole, and its final-state part is the rest, which is negative where the hole is better screened. Satellites, multiplets and vibrations are left out.", "method": "Plane-wave PAW DFT in VASP 6.6.1, in r²SCAN, HSE06 and PBEsol, all on that one structure, with a cutoff of 450 eV, real-space projectors, Gaussian smearing of 0.05 eV, the Γ point, and the Coulomb kernel cut off across the vacuum. The PAW files are Si_GW, N_GW, H, Hf_sv_GW and C. Each energy is the difference of two self-consistent total energies, with and without the hole (ΔSCF). The hole is spherical and has no spin, and the rest of the core is frozen. The runs have no spin. The electron leaves the slab. Our own classical correction turns the thin slab, with a hole in every cell, into a thick solid with one hole. It treats the hole as a charge in a layered dielectric (after Komsa and Pasquarello, Phys. Rev. Lett. 110, 095505, 2013), whose permittivity is the slab's own answer to a field in r²SCAN. With a hole the bands' fillings are held, with few or no empty bands, so VASP's warnings of too few bands and of their order are expected. The energy is minimised until a step gains under 3 meV, or for at most 16 steps (twice, if those still gain over 30), in PBEsol from the ground state's orbitals, and then in each other functional from the last one's. That aims at the state which grows out of the ground state, though where the hole pulls an empty level down, electrons can drift into it. Charges are Bader's, from critic2, and count the hole's own. They're only a rough guide to a shift, since a hole makes its atom's basin swell, and the border between two atoms of one element moves easily. So a species' gain of Bader electrons overstates what the hole draws from the slab, most of all where its atom is bonded to the surface. A bond here is a distance within about 0.4 Å of the sum of two covalent radii.", "scale": "The calculation gives only differences, so each functional is made to match one measured line of each element, which no shift depends on: Hf 4f7/2 at 14.2 eV from the Fermi level in hafnium (as given by the X-Ray Data Booklet), with HSE06 made to match r²SCAN on HfCl4 gas instead; N 1s at 405.52 eV in NH3 gas (as given by Jana and Herbert, 2023); C 1s at 290.84 eV in CH4 gas (as given by Wang and Chong, 2025); Si 2p3/2 at 107.1 eV in SiH4 gas (our estimate from the 107.3 eV that Ozaki et al., 2016 give for Si 2p, which we take for the doublet's centre). ", "known_errors": "Our lab check was on OH, water and small molecules on oxides, half of them on TiO₂. r²SCAN missed 14 measured shifts between two lines of one element in one sample by 0.30 eV on average, or 11% of their mean size (HSE06 by 0.31 eV and PBEsol by 0.29 eV), and by 1.1 at most, and had the right sign in 14 of the 14 of 0.2 eV or more. It missed 4 distances between lines of unlike elements by 0.34 eV on average, or 0.16% (HSE06 by 0.26 eV and PBEsol by 0.53 eV), and by 0.5 at most. That met our own marks. It had no case like this one, with such a species on this sort of substrate, so these values' errors may be larger. A transition metal's own line in a compound is less sure: r²SCAN missed 6 measured shifts of Ti, Cr, Fe and Co between gases by 0.45 eV on average, or 18% (HSE06 by 0.30 eV). The scale of Hf is set in a metallic crystal, and carries over to other materials less well. On such scales r²SCAN's binding energies of gases were off from measurements by -0.1 to +0.1 eV for Sn, -1.2 to -0.3 eV for Ti, -1.1 to -0.3 eV for Cr, +0.3 to +0.4 eV for Fe and +0.2 to +0.9 eV for Co (at most 0.3%), and no other element was tested. A distance between such a line and another element's has that error too, and shifts between like compounds should be surer. On the molecules by which we chose the PAW files, r²SCAN's shifts differed on average from those of all-electron PySCF, whose whole core relaxes, by 0.04 eV for Hf (2%; 3 molecules; 0.25 eV in the final-state part alone), 0.04 eV for N (1%; 8 molecules; 0.02 eV in the final-state part alone), 0.05 eV for C (1%; 10 molecules; 0.03 eV in the final-state part alone) and 0.18 eV for Si (7%; 6 molecules; 0.11 eV in the final-state part alone). In tests on a few insulators and semiconductors, a line moved by 0.03 eV on average and 0.16 at most with the holes twice as far apart, at the same coverage (21 holes, in PBEsol); by 0.03 eV on average and 0.10 at most with a thicker slab (9 holes, in PBEsol); by 0.01 eV on average and 0.08 at most with a finer k-mesh (15 holes, in PBEsol); by 0.03 eV on average and 0.13 at most with a cutoff of 600 eV and exact projectors (9 holes, in r²SCAN). Between our thin slabs of one compound, the distance of the substrate's own lines from each other varies by up to about 0.4 eV (0.7 in SrTiO₃). No shift of a surface species from a free molecule was checked against measurements, and such a one also has the error of the face's vacuum level. The lines are for this coverage, and include the field of the species in the other cells. In three PBEsol tests outside metals, a quarter of the coverage moved a line by 0.14 to 0.37 eV, or 14 to 27% of the species' change to the vacuum level. A line also depends on its structure: bonds 0.02 Å shorter moved one molecule's Hf 4f by 0.22 eV.", "substrate": {"about": "Its own lines are of a hole on one atom near the clean slab's middle, which is only 4 Å under its outermost atoms, moved by their initial-state shifts to the mean of that element's atoms there.", "binding_energy_eV": {"Si 2p3/2": {"r²SCAN": 104.67, "HSE06": 104.68, "PBEsol": 104.55}, "N 1s": {"r²SCAN": 400.42, "HSE06": 400.44, "PBEsol": 400.55}}, "standard_deviation_of_those_atoms'_levels_in_r²SCAN_eV": {"Si": 0.05, "N": 0.1}, "electronic_permittivity_in_the_slab's_middle_in_r²SCAN": 4.1, "change_of_the_vacuum_level_from_the_clean_face's_in_r²SCAN_eV": 0.57}, "lines": [{"line": "Hf 4f7/2", "atom": "Hf1", "which_is": "Hf in C6H18HfN3, bonded to 3 N, and to 2 N of the surface", "atoms_like_it_with_itself": 1, "bond_lengths_ang": {"N": [2.05, 2.06, 2.1], "surface N": [2.12, 2.57]}, "height_over_the_clean_face's_outermost_heavy_atom_ang": 1.5, "binding_energy_eV": {"r²SCAN": 19.15, "HSE06": 19.11, "PBEsol": 18.83}, "shifts": [{"from": "free Hf(NEtMe)4's Hf bonded to 4 N", "eV": {"r²SCAN": -0.99, "HSE06": -1.02, "PBEsol": -1.03}, "initial-state_part_in_r²SCAN_eV": -0.24, "final-state_part_in_r²SCAN_eV": -0.75}], "in_r²SCAN": {"bader_charge_without_and_with_the_hole_e": [2.41, 2.41], "species'_gain_of_bader_electrons_with_the_hole": 0.34, "correction_for_the_hole's_images_already_included_eV": 2.41}}, {"line": "N 1s", "atom": "N2", "which_is": "N in C6H18HfN3, bonded to 2 H and Hf", "atoms_like_it_with_itself": 1, "bond_lengths_ang": {"H": [1.01, 1.01], "Hf": [2.1]}, "hydrogen_bonds": ["accepted from N, 2.08 Å from the H"], "height_over_the_clean_face's_outermost_heavy_atom_ang": 2.2, "binding_energy_eV": {"r²SCAN": 401.23, "HSE06": 401.24, "PBEsol": 401.3}, "shifts": [{"from": "the substrate's own line", "eV": {"r²SCAN": 0.81, "HSE06": 0.8, "PBEsol": 0.75}, "initial-state_part_in_r²SCAN_eV": 0.09, "final-state_part_in_r²SCAN_eV": 0.72}, {"from": "free NH3's N bonded to 3 H", "eV": {"r²SCAN": -4.29, "HSE06": -4.28, "PBEsol": -4.22}, "initial-state_part_in_r²SCAN_eV": -1.63, "final-state_part_in_r²SCAN_eV": -2.66}], "in_r²SCAN": {"bader_charge_without_and_with_the_hole_e": [-1.39, -1.27], "species'_gain_of_bader_electrons_with_the_hole": 0.17, "correction_for_the_hole's_images_already_included_eV": 2.42}}, {"line": "C 1s", "atom": "C3", "which_is": "C in C6H18HfN3, bonded to 2 H, N and C", "atoms_like_it_with_itself": 2, "bond_lengths_ang": {"H": [1.09, 1.1], "N": [1.45], "C": [1.53]}, "height_over_the_clean_face's_outermost_heavy_atom_ang": 2.8, "binding_energy_eV": {"r²SCAN": 289.17, "HSE06": 289.19, "PBEsol": 289.21}, "shifts": [{"from": "free Hf(NEtMe)4's C bonded to 2 H, N and C", "eV": {"r²SCAN": -1.65, "HSE06": -1.67, "PBEsol": -1.63}, "initial-state_part_in_r²SCAN_eV": -0.82, "final-state_part_in_r²SCAN_eV": -0.83}], "in_r²SCAN": {"bader_charge_without_and_with_the_hole_e": [0.39, -0.7], "species'_gain_of_bader_electrons_with_the_hole": 0.1, "range_of_the_like_atoms'_initial-state_shifts_from_this_one_eV": [0.0, 0.2], "correction_for_the_hole's_images_already_included_eV": 2.51}}, {"line": "N 1s", "atom": "N4", "which_is": "N in C6H18HfN3, bonded to 2 C and Hf", "atoms_like_it_with_itself": 2, "bond_lengths_ang": {"C": [1.45, 1.45], "Hf": [2.05]}, "height_over_the_clean_face's_outermost_heavy_atom_ang": 3.0, "binding_energy_eV": {"r²SCAN": 401.08, "HSE06": 401.11, "PBEsol": 401.3}, "shifts": [{"from": "the substrate's own line", "eV": {"r²SCAN": 0.66, "HSE06": 0.68, "PBEsol": 0.75}, "initial-state_part_in_r²SCAN_eV": 0.34, "final-state_part_in_r²SCAN_eV": 0.32}, {"from": "free Hf(NEtMe)4's N bonded to 2 C and Hf", "eV": {"r²SCAN": -1.67, "HSE06": -1.7, "PBEsol": -1.63}, "initial-state_part_in_r²SCAN_eV": -0.94, "final-state_part_in_r²SCAN_eV": -0.73}], "in_r²SCAN": {"bader_charge_without_and_with_the_hole_e": [-1.26, -1.18], "species'_gain_of_bader_electrons_with_the_hole": 0.16, "range_of_the_like_atoms'_initial-state_shifts_from_this_one_eV": [0.0, 0.25], "correction_for_the_hole's_images_already_included_eV": 2.52}}, {"line": "C 1s", "atom": "C5", "which_is": "C in C6H18HfN3, bonded to 3 H and N", "atoms_like_it_with_itself": 2, "bond_lengths_ang": {"H": [1.09, 1.1, 1.1], "N": [1.45]}, "height_over_the_clean_face's_outermost_heavy_atom_ang": 4.4, "binding_energy_eV": {"r²SCAN": 289.2, "HSE06": 289.19, "PBEsol": 289.2}, "shifts": [{"from": "free Hf(NEtMe)4's C bonded to 3 H and N (the mean of 4 such atoms, at 290.79 eV in r²SCAN, which lie from 290.73 to 290.92)", "eV": {"r²SCAN": -1.59, "HSE06": -1.62, "PBEsol": -1.56}, "initial-state_part_in_r²SCAN_eV": -0.92, "final-state_part_in_r²SCAN_eV": -0.67}], "in_r²SCAN": {"bader_charge_without_and_with_the_hole_e": [0.43, -0.73], "species'_gain_of_bader_electrons_with_the_hole": 0.14, "range_of_the_like_atoms'_initial-state_shifts_from_this_one_eV": [0.0, 0.25], "correction_for_the_hole's_images_already_included_eV": 2.65}}, {"line": "C 1s", "atom": "C6", "which_is": "C in C6H18HfN3, bonded to 3 H and C", "atoms_like_it_with_itself": 2, "bond_lengths_ang": {"H": [1.09, 1.09, 1.09], "C": [1.53]}, "height_over_the_clean_face's_outermost_heavy_atom_ang": 2.9, "binding_energy_eV": {"r²SCAN": 288.51, "HSE06": 288.51, "PBEsol": 288.54}, "shifts": [{"from": "free Hf(NEtMe)4's C bonded to 3 H and C", "eV": {"r²SCAN": -1.59, "HSE06": -1.6, "PBEsol": -1.57}, "initial-state_part_in_r²SCAN_eV": -0.74, "final-state_part_in_r²SCAN_eV": -0.85}], "in_r²SCAN": {"bader_charge_without_and_with_the_hole_e": [0.04, -1.09], "species'_gain_of_bader_electrons_with_the_hole": 0.09, "correction_for_the_hole's_images_already_included_eV": 2.52}}, {"line": "N 1s", "atom": "N7", "which_is": "surface N bonded to 2 H and Si, and to Hf of the species", "atoms_like_it_with_itself": 1, "bond_lengths_ang": {"H": [1.01, 1.02], "Si": [1.76], "species Hf": [2.57]}, "height_over_the_clean_face's_outermost_heavy_atom_ang": 0.1, "binding_energy_eV": {"r²SCAN": 402.62, "HSE06": 402.66, "PBEsol": 402.58}, "shifts": [{"from": "the substrate's own line", "eV": {"r²SCAN": 2.2, "HSE06": 2.22, "PBEsol": 2.03}, "initial-state_part_in_r²SCAN_eV": 1.46, "final-state_part_in_r²SCAN_eV": 0.74}], "in_r²SCAN": {"bader_charge_without_and_with_the_hole_e": [-1.61, -1.44], "correction_for_the_hole's_images_already_included_eV": 2.2}}, {"line": "N 1s", "atom": "N8", "which_is": "surface N bonded to H and Si, and to Hf of the species", "atoms_like_it_with_itself": 1, "bond_lengths_ang": {"H": [1.01], "Si": [1.7], "species Hf": [2.12]}, "hydrogen_bonds": ["accepted from N, 2.24 Å from the H"], "height_over_the_clean_face's_outermost_heavy_atom_ang": 0.1, "binding_energy_eV": {"r²SCAN": 400.28, "HSE06": 400.31, "PBEsol": 400.42}, "shifts": [{"from": "the substrate's own line", "eV": {"r²SCAN": -0.14, "HSE06": -0.13, "PBEsol": -0.13}, "initial-state_part_in_r²SCAN_eV": -0.21, "final-state_part_in_r²SCAN_eV": 0.07}], "in_r²SCAN": {"bader_charge_without_and_with_the_hole_e": [-1.8, -1.47], "correction_for_the_hole's_images_already_included_eV": 2.23}}], "agreement_of_the_functionals": {"shifts_whose_sign_they_agree_on": 10, "shifts_whose_sign_they_disagree_on": 0, "their_mean_span": "0.07 eV, or 4% of the shifts' mean size"}, "clean_face's_top_atoms'_binding_energies_in_r²SCAN_eV": ["N bonded to 2 H and Si, 0.0 Å deep: 402.16", "N bonded to H and 2 Si, 1.5 Å deep: 400.95", "N bonded to 3 Si, 1.2 Å deep: 400.59", "N bonded to 3 Si, 2.9 Å deep: 400.64"], "structure": {"about": "In Å, with z along the outward normal. The atoms with lines are numbered, and the rest of the species and the slab's nearest atoms follow.", "cell_ang": [[13.158, 0.0, 0.0], [-6.579, 11.395, 0.0], [0.0, 0.0, 24.0]], "atoms": ["Hf1 0.00 0.00 0.00", "N2 -0.62 1.90 0.65", "C3 -2.50 -1.44 1.31", "N4 -1.18 -0.83 1.46", "C5 -0.86 -0.56 2.85", "C6 -3.65 -0.44 1.41", "N7 1.46 1.60 -1.39", "N8 -0.74 -1.38 -1.43", "H -3.62 0.27 0.58", "H -3.62 0.12 2.34", "H -4.62 -0.95 1.37", "H -2.63 -2.21 2.08", "H -2.54 -1.94 0.34", "H -1.53 0.19 3.31", "H 0.16 -0.19 2.94", "H -0.94 -1.48 3.46", "C 1.40 -3.03 0.72", "C 2.15 -1.88 1.37", "N 1.80 -0.58 0.83", "C 2.71 0.43 1.34", "H 1.57 -3.06 -0.36", "H 0.33 -2.95 0.91", "H 1.75 -3.98 1.14", "H 1.99 -1.90 2.46", "H 3.24 -2.04 1.23", "H 2.39 1.43 1.07", "H 3.74 0.28 0.96", "H 2.78 0.39 2.44", "H -1.25 1.98 1.43", "H -0.23 2.82 0.47", "H -0.90 -2.35 -1.21", "H 1.14 2.53 -1.15", "H 2.47 1.60 -1.27", "Si -1.36 -0.77 -2.90", "Si 0.98 1.04 -2.98", "H -2.21 2.07 -0.67", "H 4.31 -2.08 -0.70", "H 1.29 -1.15 -2.35", "H -4.19 -1.62 -1.34", "H 3.14 -1.04 -1.26", "H -5.64 -2.09 -0.67", "N -0.71 0.85 -2.78", "H 3.19 -3.68 -2.33", "N 1.69 -0.51 -3.04", "H 0.01 -4.06 -2.30", "H 2.39 -5.42 -1.38", "H 0.96 -5.92 -0.67", "N 3.84 -1.72 -1.52", "N 1.42 -5.65 -1.53", "H -0.32 3.93 -2.18", "H -3.39 0.09 -2.30", "N -3.05 -0.57 -3.00", "N -2.77 2.16 -1.53", "N -0.94 -1.58 -4.39"]}, "run_times": ["the ground state of a slab in VASP, in PBEsol and then r²SCAN and then HSE06, with its answer to a field (186 atoms): 3,161 s on 16 vCPUs (AMD EPYC).", "a core hole of a slab in VASP, in PBEsol and then r²SCAN and then HSE06, 8 runs (186 atoms): 1,111 to 1,812 s each on 16 vCPUs (AMD EPYC, Intel Xeon)."]}